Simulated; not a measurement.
{"formula": "Ga1.5Rh0.5Se3", "space_group": "Cc", "property": "random alloy", "of": {"alloy": "(Ga1-xRhx)2Se3", "x": 0.25}, "method": {"name": "r²SCAN on a special quasirandom cell of 60 atoms, at 0 K and without the entropy of mixing; the gap is HSE06's without spin–orbit coupling, from that cell's highest filled level to its lowest empty one", "program": "The DFT code, and icet 4.0 for the arrangement", "known_error": "In our tests on 13 compounds of Ru, Rh or Os without moments, to which it gave under 2.3 eV, HSE06's gap was always wider than the measured one, by 0.35 eV on average."}, "notes": ["The gap is that of one small arrangement, whose outermost levels may lie on a few atoms, so it can differ in a larger cell.", "The distances are means over each shared site's 4 nearest atoms in the structure that is given, and leave out any bond that the cell has formed since.", "Rh is spread evenly over 2 kinds of site, though real atoms may prefer one.", "The formation energy is relative to α-Ga, fcc Rh and trigonal Se."], "caution": "Some of these results are doubtful; see the notes after them.", "structure": {"cell": {"a": 6.583, "b": 11.89, "c": 6.537, "beta": 106.31}, "sites": [[{"Ga": 0.75, "Rh": 0.25}, "4a", 0, 0.0901, 0], [{"Ga": 0.75, "Rh": 0.25}, "4a", 0.0183, 0.2465, 0.5019], ["Se", "4a", 0.1379, 0.4049, 0.3563], ["Se", "4a", 0.1318, 0.2621, 0.8834], ["Se", "4a", 0.149, 0.0753, 0.3814]], "relaxed_in": "r²SCAN", "starting_structure": "one between the relaxed Ga2Se3 and Rh2Se3, both begun in the structure of Ga2Se3, which is a measured one from the Crystallography Open Database"}, "values": {"band_gap_eV": 0.57, "mixing_energy_meV_per_atom": 82.0, "interaction_parameter_eV_per_shared_site": 1.094, "formation_energy_eV_per_atom": -0.499, "density_g_per_cm3": 5.32, "volume_Å3_per_atom": 24.52, "volume_above_vegards_law_percent": 2.2, "mean_lengths_of_the_given_structures_bonds_Å": {"Ga–Se": 2.43, "Rh–Se": 2.42}}, "ground_state": {"method": "r²SCAN", "program": "dft", "energy_above_hull_meV_per_atom": 164}, "notes_on_the_results": {"notes": ["The cell didn't keep the structure that is given, since its atoms moved up to 1.0 Å from their sites, so its values are those of a distorted form.", "Rh2Se3 keeps this space group, but differs much from Ga2Se3 in its atoms' places or its cell's shape, and the mixing energy and Vegard's law are taken from that form.", "By a learned potential, Rh2Se3 would distort in this structure and gain 2 meV per atom. Its energy and volume leave that out, while the alloy's cell was free to distort, so the mixing energy may be too low, and the departure from Vegard's law may be the distortion's.", "Among measured and predicted phases the hull is of Ga2Se3 (Cc) and GaRhSe3 (Pnma), and lies 82 meV per atom below those end members.", "Neither end member was found to have moments, and the cell was calculated without spin. Another cell, which was started with parallel spins on Rh, gave a mixing energy of 84.5 meV per atom, at x = 0.25.", "The structure is the supercell's average, in Ga2Se3's symmetry, and the atoms lie up to 0.96 Å from its sites. A learned potential took the relaxation's first steps, and DFT finished it."]}, "run_times": {"this_property": ["r²SCAN single point, 2 runs (10 atoms): 22 s (36 k-points, spin-polarised) and 80 s (180 k-points) on 4 vCPUs.", "r²SCAN relaxation (10 atoms, 36 k-points, 5 steps): 20 s on 4 vCPUs (Intel Xeon 6975P-C).", "r²SCAN single point with band energies, 2 runs (10 atoms, 36 k-points): 6 s (bands at 5 k-points) and 14 s (bands at 68 k-points) on 4 vCPUs (AMD EPYC).", "The learned potential PET-MAD, first guess at the structure, which DFT may not use (10 atoms): 16 s on 4 vCPUs (AMD EPYC).", "r²SCAN single point, 5 runs (10 atoms): from 24 s (160 k-points, light settings) to 61 s (36 k-points, spin-polarised) on 4 vCPUs (Intel Xeon), summing to 3.0 min.", "r²SCAN single point, 16 runs: from 8 s (10 atoms, 162 k-points, spin-polarised, light settings) to 15 min (60 atoms, 80 k-points, spin-polarised) on 16 vCPUs, summing to 24 min.", "r²SCAN relaxation, 6 runs: from 6 s (10 atoms, 80 k-points, 5 steps) to 19 min (60 atoms, 36 k-points, spin-polarised, 7 steps) on 16 vCPUs, summing to 29 min.", "r²SCAN single point with band energies, 3 runs: from 42 s (10 atoms, 252 k-points, bands at 276 k-points) to 5.2 min (60 atoms, 18 k-points, bands at 68 k-points) on 16 vCPUs, summing to 7.5 min.", "The learned potential PET-OMat, relaxations of the shaken end members, with the choice of their supercell (60 atoms): 3.8 min on 4 vCPUs (AMD EPYC).", "icet and the learned potential PET-OMat, search for a special quasirandom structure, and its relaxation to start DFT from (60 atoms): 1.8 min on 4 vCPUs (AMD EPYC).", "r²SCAN relaxation, unconverged, 6 runs (60 atoms, 36 k-points): from 7.8 min to 29 min (both of those: spin-polarised, 6 steps) on 16 vCPUs, summing to 76 min.", "HSE06 single point with band energies (60 atoms, 8 k-points, bands at 1 k-point): 4.7 min on 32 vCPUs (Intel Xeon).", "HSE06 single point (60 atoms, 8 k-points): 3.2 min on 32 vCPUs (Intel Xeon).", "Together these used 41 vCPU-hours.", "Its runs, timed or not, include those on its pure end members."]}}